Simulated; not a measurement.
{"formula": "Na6Co(SO4)4·4H2O", "space_group": "P-1", "property": "magnetic ground state among collinear orders", "method": {"name": "r²SCAN+U (U = 2.3 eV on Co)", "program": "dft", "known_error": "On oxides and halides with a U in our tests, it told rightly whether a magnet has a net moment or is an antiferromagnet in 158 of 184, missed measured ordered moments by 0.3 μB on average, and gave an order to 10 of 11 that really have none. Its competing phases and elements may have used any of our builds. Put on one zero, their energies agreed within 0.13 meV per atom in nine of ten, but about one magnetic run in fifty ended in another state."}, "notes": ["The moments are spins alone, and a site's is that within a sphere whose radius is about 0.4 of its atom's shortest bond.", "In our tests on oxides, the gap in r²SCAN with a U missed measured ones by 0.5 eV on average, and was about as often too wide as too narrow."], "caution": "Some of these results are doubtful; see the notes after them.", "values": {"magnetic_order": "ferromagnetic", "kind_of_order_is_decided_in_this_method": false, "net_moment_μB_per_formula_unit": 3.0, "magnetisation_T": 0.084, "site_moments_μB": {"Co": 2.62}, "list_of_orders": [{"order": "spins opposed in all of the Co–Co pairs at 5.89 Å, all at 6.76 Å and all at 11.35 Å", "energy_meV_per_magnetic_atom": -0.1}, {"order": "spins opposed in all of the Co–Co pairs at 5.89 Å, all at 6.76 Å and none at 11.35 Å", "energy_meV_per_magnetic_atom": -0.1}, {"order": "spins opposed in all of the Co–Co pairs at 5.89 Å, none at 6.76 Å and none at 11.35 Å", "energy_meV_per_magnetic_atom": -0.1}, {"order": "spins opposed in all of the Co–Co pairs at 5.89 Å, none at 6.76 Å and all at 11.35 Å", "energy_meV_per_magnetic_atom": -0.1}, {"order": "parallel spins", "energy_meV_per_magnetic_atom": 0}]}, "structure": {"cell": {"a": 5.891, "b": 6.765, "c": 11.349, "alpha": 107.06, "beta": 95.61, "gamma": 102.82}, "sites": [["Na", "2i", 0.0543, 0.7302, 0.6392], ["Na", "2i", 0.4087, 0.2384, 0.5361], ["Na", "2i", 0.4215, 0.8063, 0.1822], ["Co", "1a", 0, 0, 0], ["H", "2i", 0.111, 0.6299, 0.9132], ["H", "2i", 0.1656, 0.2711, 0.8874], ["H", "2i", 0.31, 0.8116, 0.91], ["H", "2i", 0.3308, 0.3304, 0.0198], ["S", "2i", 0.0264, 0.7701, 0.337], ["S", "2i", 0.3945, 0.2991, 0.2404], ["O", "2i", 0.0066, 0.6428, 0.2024], ["O", "2i", 0.045, 0.3726, 0.5885], ["O", "2i", 0.1319, 0.0863, 0.653], ["O", "2i", 0.1556, 0.1475, 0.1831], ["O", "2i", 0.207, 0.7715, 0.9674], ["O", "2i", 0.2556, 0.2131, 0.9418], ["O", "2i", 0.2782, 0.8934, 0.3832], ["O", "2i", 0.391, 0.3953, 0.374], ["O", "2i", 0.426, 0.8257, 0.7774], ["O", "2i", 0.4443, 0.4642, 0.1788]], "relaxed_in": "r²SCAN+U (U = 2.3 eV on Co)", "starting_structure": "a calculated one from the Open Quantum Materials Database"}, "ground_state": {"method": "r²SCAN+U", "program": "dft", "energy_above_hull_meV_per_atom": 0}, "notes_on_the_results": {"notes": ["By their coarse meshes of k-points, the list's energies can be several meV off.", "The lowest orders that were compared lie within 1 meV per magnetic atom of each other, so in this method the crystal would order only below about 10 K, if at all, unless other pairs of spins couple more strongly.", "The magnetic order is undecided, since the lowest states are too close to rank with confidence. One of them has opposed spins and no net moment, and the values are for another.", "No state is clearly lower than this one, of those found from nine collinear starts. The list's distances and energies, per Co, are from rougher runs with fewer k-points, on the structure relaxed from parallel spins. With the full k-points, and relaxed only where that promised a gain, the best other state lies 0.1 meV per Co lower. That is so slight that parallel spins are shown by convention. The list leaves out further states, from 0.0 up.", "The electrons with a U may settle in several states, and this is the lowest that a search found in this cell."]}}